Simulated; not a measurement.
{"formula": "NaHg2TcO4", "space_group": "I-4m2", "property": "relaxed structure and formation energy", "method": {"name": "r²SCAN+rVV10", "program": "our DFT code"}, "notes": ["The values with spin–orbit coupling rest on a further run, with no atom moved. All the others leave it out. In our tests on six compounds, our DFT code and VASP differed by 0.01 eV per atom on average in the coupling's effect on the formation energy.", "The hull is built from a list of measured and predicted phases of these elements, in the same method. Most of those were relaxed by a learned potential and then loosely by DFT, which in a few left the potential's cell as it was.", "In our tests the cohesive energies of 22 transition metals missed by 0.4 eV per atom on average, and a compound carries its elements' errors in proportion.", "The density takes Tc's mass number as 98.", "A label such as Hg1 counts that element's sites, in the structure's order.", "The formation energy is relative to bcc Na, solid Hg, hcp Tc and O₂ molecules.", "Our list of phases has no other structure of this formula, so none was compared.", "Technetium has no stable isotope, so this crystal is radioactive.", "The gap in r²SCAN+rVV10 is typically 20 to 30% too narrow, by our tests."], "values": {"formation_energy_eV_per_atom": -1.224, "energy_above_hull_meV_per_atom": 122, "cohesive_energy_eV_per_atom": 3.81, "band_gap_eV": 1.74, "gap_is_direct": true, "least_direct_gap_eV": 1.74, "density_g_per_cm3": 5.39, "volume_Å3_per_atom": 22.58, "magnetic_order": "none", "formation_energy_with_spin_orbit_eV_per_atom": -1.201, "band_gap_with_spin_orbit_eV": 1.75, "least_direct_gap_with_spin_orbit_eV": 1.76, "dimensions_of_bonding": 3, "is_polar": false, "nearest_neighbours_Å": {"Tc–O": 1.71, "Na–O": 2.19, "Hg–O": 3.47}, "neighbours": {"Na": "4 O at 2.19 Å [NaO₄ tetrahedron, angles 104 to 120°]", "Hg1": "12 O (4 at 3.61 and 8 at 3.74 Å)", "Hg2": "12 O (4 at 3.47 and 8 at 3.93 Å), 4 Na at 3.90 Å and 4 Hg at 3.90 Å", "Tc": "4 O at 1.71 Å [TcO₄ tetrahedron]", "O": "1 Tc at 1.71 Å, 1 Na at 2.19 Å and 6 Hg at 3.47 to 3.93 Å"}, "shortest_distances_of_other_pairs_Å": {"Na–Tc": 3.9, "Hg–Tc": 3.9}, "lowest_mixture_of_other_formulas": [{"formula": "NaTcO4", "space_group": "I4_1/a", "share_of_atoms": 0.75, "formation_energy_eV_per_atom": -1.795, "structure_is_by_analogy": true}, {"formula": "Hg", "share_of_atoms": 0.25}], "energy_above_that_mixture_meV_per_atom": 122}, "structure": {"cell": {"a": 6.585, "c": 8.332}, "sites": [["Na", "2a", 0, 0, 0], ["Hg", "2b", 0, 0, 0.5], ["Hg", "2c", 0, 0.5, 0.25], ["Tc", "2d", 0, 0.5, 0.75], ["O", "8i", 0.2886, 0, 0.131]], "relaxed_in": "r²SCAN+rVV10", "before_relaxation": {"source": "a calculated one from the Alexandria database", "space_group": "I-4m2", "cell": {"a": 6.685, "c": 9.125}, "sites": [["Na", "2a", 0, 0, 0], ["Hg", "2b", 0, 0, 0.5], ["Hg", "2c", 0, 0.5, 0.25], ["Tc", "2d", 0, 0.5, 0.75], ["O", "8i", 0.2874, 0, 0.1399]]}}, "notes_on_the_results": {"notes": ["DFT reaches this structure both by itself and after a learned potential has taken the relaxation's first steps. No distortion of lower symmetry was looked for, except any that an order of spins or orbitals brings, so the crystal may be unstable against one.", "Through its 4 O, Na shares faces with 4 Hg, edges with 6 Hg, and corners with 4 Tc. Through its 12 O, Hg1 shares faces with 4 Hg and 4 Tc, edges with 6 Na and 12 Hg, and corners with 12 Hg. Through its 12 O, Hg2 shares faces with 4 Na and 4 Hg, edges with 12 Hg and 6 Tc, and corners with 12 Hg. Through its 4 O, Tc shares faces with 4 Hg, edges with 6 Hg, and corners with 4 Na.", "No moments survive from a start with parallel spins.", "The band gap is direct, at Γ. The conduction bands are as low at a point near k = (0.25, 0, 0), to within 0.01 eV. Here k is in the reciprocal axes of the conventional cell."], "on_the_method": {"known_error": "On compounds with a large volume per atom in our tests, it missed measured formation enthalpies by 0.06 eV per atom and volumes by 1.7% on average. Its competing phases and elements may have used any of our builds. Put on one zero, their energies agreed within 0.13 meV per atom in nine of ten, but about one magnetic run in fifty ended in another state."}}, "run_times": {"relaxation_and_ground_state": ["The learned potential PET-MAD, first guess at the structure, which DFT may not use (8 atoms): 11 s on 4 vCPUs (AMD EPYC).", "Our DFT code, r²SCAN+rVV10 single point, 3 runs (8 atoms): from 7 s (45 k-points) to 13 s (75 k-points, spin-polarised) on 4 vCPUs (Intel Xeon), summing to 33 s.", "Our DFT code, r²SCAN+rVV10 relaxation, 4 runs (8 atoms): from 10 s (75 k-points, 2 steps) to 28 s (75 k-points, 10 steps) on 4 vCPUs (Intel Xeon), summing to 62 s.", "Our DFT code, r²SCAN+rVV10 relaxation (8 atoms, 192 k-points, 2 steps): 9 s on 16 vCPUs (Intel Xeon).", "Our DFT code, r²SCAN+rVV10 single point with band energies, 2 runs (8 atoms, 75 k-points): 16 s (bands at 30 k-points) and 19 s (bands at 60 k-points) on 4 vCPUs (Intel Xeon).", "Our DFT code, r²SCAN+rVV10+SOC single point with band energies (8 atoms, 45 k-points, bands at 10 k-points): 12 s on 16 vCPUs (Intel Xeon).", "Together these used 15 vCPU-minutes."]}}